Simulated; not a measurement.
{"material": "amorphous Sc₀.₅Ti₀.₅O₁.₀₇N₀.₄₆ on In₂AsP", "family": "amorphous insulators on silicon, germanium and other cubic channels", "design": {"channel": "In2AsP", "host": "Ti", "guest": "Sc", "share": 0.5, "nitrogen": 0.3}, "what": "one cell of amorphous Sc₀.₅Ti₀.₅O₁.₀₇N₀.₄₆", "formula": "Sc21Ti21N19O45", "method": "Quenched from the melt with the learned potential PET-MAD, which also gave the vibrations, and relaxed with its cell in r²SCAN (our DFT code). The gap with vibrations is from one snapshot, so its difference from the gap at rest is noisy. A gap is at Γ. It passes over one filled level for every 20 anions, and up to as many empty ones that are spread over fewer than ten atoms. The optical permittivity is from r²SCAN in VASP.", "check_against_measurements": {"summary": "This method failed its check, against internal photoemission from one group on 12 channels and photoemission from seven groups on silicon. Between channels, a change in the insulator's conduction edge over the channel's valence edge was 0.68 eV off (root mean square), where 0.5 was allowed and predicting no change gives 0.70. A change of insulator was 0.69 eV off for electrons, against 0.64, and 0.87 for holes, against 0.92. Without silica, both were about twice as far off as predicting no change. Against internal photoemission, the conduction edges of insulators other than silica lay 0.5 eV too low on silicon, on average, and 0.5 eV too high on germanium. Barriers for holes were 0.7 eV too high on average, and Al₂O₃'s and HfO₂'s on silicon 0.9 to 2.3 eV too high. Nine of the alloy channels weren't compared, SiGe among them. The channel's gap, which the barrier for electrons subtracts, is unchecked, as are the density, the permittivity and the bonds.", "properties": {}}, "caveats": ["By our own rule, a cell is partly crystallised if its cations' strongest Bragg peak is over half a perfect crystal's. Glassy ones have 0.15 to 0.4 of it, and some lie between.", "The hybrid's gaps of these glasses can miss those of real films by about 2 eV either way. Silica's is 9.9 eV against a measured 8.9 (Afanas'ev and Stesmans, 2000)."], "quench_ps": 14.4, "partly_crystallised": false, "density_g_cm3": 3.584, "optical_permittivity_zz": 5.292, "gap_ev": {"r2scan": 2.82, "hse06": 3.744, "dielectric_dependent_pbe0": 3.991, "dielectric_dependent_pbe0_with_vibrations": 3.756}, "cations": {"Sc": {"anions_around": 6.048, "median_bond_angstrom": 2.138}, "Ti": {"anions_around": 4.952, "median_bond_angstrom": 1.942}}, "largest_force_left_ev_angstrom": 0.022, "structure_from_learned_potential": {"lattice_angstrom": [[11.051, 0.0, 0.0], [0.0, 11.051, 0.0], [0.0, 0.0, 11.051]], "sites_fractional": [["O", 0.2257, 0.7473, 0.9426], ["Ti", 0.0492, 0.5656, 0.5615], ["O", 0.4429, 0.795, 0.1021], ["O", 0.9707, 0.2778, 0.3117], ["O", 0.3525, 0.3013, 0.0375], ["O", 0.0157, 0.6299, 0.8578], ["Sc", 0.3386, 0.5157, 0.727], ["Sc", 0.8332, 0.4488, 0.4594], ["Ti", 0.5949, 0.6997, 0.1631], ["Sc", 0.662, 0.2432, 0.8658], ["Sc", 0.4703, 0.8024, 0.6942], ["Sc", 0.9485, 0.7569, 0.3876], ["Sc", 0.9482, 0.1071, 0.4223], ["N", 0.7392, 0.412, 0.2808], ["O", 0.5273, 0.5971, 0.0316], ["O", 0.7741, 0.6207, 0.8345], ["Sc", 0.8248, 0.19, 0.657], ["N", 0.8543, 0.8675, 0.7319], ["O", 0.2829, 0.5985, 0.1067], ["Ti", 0.7901, 0.9438, 0.1623], ["O", 0.7836, 0.8589, 0.008], ["O", 0.4802, 0.2014, 0.8356], ["Ti", 0.2527, 0.3956, 0.458], ["Sc", 0.2262, 0.2872, 0.9058], ["O", 0.8965, 0.059, 0.0704], ["O", 0.7437, 0.6391, 0.1205], ["N", 0.1191, 0.1959, 0.0613], ["O", 0.5185, 0.4796, 0.7296], ["O", 0.2657, 0.4684, 0.8799], ["Ti", 0.3807, 0.6831, 0.9989], ["Ti", 0.5552, 0.3757, 0.5935], ["Sc", 0.88, 0.966, 0.8949], ["O", 0.0264, 0.8697, 0.9997], ["Ti", 0.4519, 0.1654, 0.0212], ["O", 0.6532, 0.2751, 0.6767], ["O", 0.479, 0.3648, 0.2329], ["N", 0.261, 0.5296, 0.3523], ["O", 0.0686, 0.0799, 0.2608], ["Sc", 0.3563, 0.6896, 0.3569], ["O", 0.4343, 0.7576, 0.5102], ["Ti", 0.9851, 0.9075, 0.6109], ["N", 0.9996, 0.7334, 0.586], ["Ti", 0.6189, 0.6774, 0.4832], ["Ti", 0.11, 0.584, 0.2715], ["O", 0.1279, 0.4243, 0.1564], ["Ti", 0.138, 0.7864, 0.0859], ["N", 0.0169, 0.9283, 0.4335], ["Sc", 0.6001, 0.5679, 0.8591], ["N", 0.9033, 0.5085, 0.6272], ["N", 0.5095, 0.0353, 0.4015], ["Sc", 0.4253, 0.2038, 0.328], ["N", 0.2532, 0.2834, 0.3203], ["O", 0.9012, 0.4948, 0.0036], ["Ti", 0.408, 0.0616, 0.7895], ["N", 0.5601, 0.2823, 0.4384], ["O", 0.344, 0.8676, 0.3235], ["O", 0.036, 0.6498, 0.1073], ["N", 0.117, 0.9206, 0.7178], ["N", 0.1381, 0.7527, 0.2912], ["N", 0.9921, 0.5623, 0.3902], ["Sc", 0.321, 0.4291, 0.1787], ["N", 0.7671, 0.095, 0.2972], ["N", 0.993, 0.1073, 0.6097], ["O", 0.7768, 0.7022, 0.45], ["O", 0.7565, 0.0756, 0.8079], ["O", 0.8261, 0.2838, 0.0946], ["Sc", 0.7488, 0.4541, 0.0844], ["Ti", 0.3847, 0.9504, 0.4764], ["Sc", 0.8989, 0.472, 0.8148], ["Ti", 0.0667, 0.0406, 0.0898], ["N", 0.7393, 0.0361, 0.5603], ["O", 0.3748, 0.029, 0.9433], ["Sc", 0.8217, 0.6924, 0.6612], ["Ti", 0.1559, 0.9337, 0.3304], ["O", 0.0608, 0.3685, 0.887], ["Sc", 0.4739, 0.9425, 0.2212], ["O", 0.6388, 0.8643, 0.2082], ["Sc", 0.1073, 0.5225, 0.9846], ["O", 0.3702, 0.9582, 0.6447], ["O", 0.5464, 0.9515, 0.7764], ["O", 0.3746, 0.3973, 0.5754], ["Sc", 0.949, 0.2447, 0.9637], ["Ti", 0.6631, 0.1235, 0.4377], ["O", 0.6587, 0.4141, 0.9335], ["Sc", 0.1277, 0.7403, 0.7682], ["O", 0.8162, 0.2582, 0.4792], ["N", 0.6387, 0.5046, 0.5071], ["O", 0.6099, 0.1677, 0.0283], ["O", 0.2054, 0.6194, 0.6592], ["O", 0.4284, 0.6773, 0.8262], ["O", 0.8457, 0.2939, 0.8188], ["O", 0.2546, 0.1668, 0.7657], ["Ti", 0.115, 0.2611, 0.2246], ["O", 0.8914, 0.8513, 0.2324], ["O", 0.0188, 0.0953, 0.8745], ["O", 0.1936, 0.9353, 0.1464], ["Ti", 0.5862, 0.4349, 0.3421], ["Ti", 0.1075, 0.0855, 0.7315], ["Sc", 0.8772, 0.6905, 0.9963], ["N", 0.5389, 0.63, 0.3081], ["N", 0.6404, 0.7628, 0.6396], ["O", 0.123, 0.403, 0.5474], ["Ti", 0.8135, 0.2568, 0.2546], ["O", 0.2496, 0.0349, 0.4358], ["O", 0.421, 0.1036, 0.1764], ["Ti", 0.7029, 0.9416, 0.6944]]}, "structure_after_r2scan": {"lattice_angstrom": [[11.375, 0.108, 0.134], [0.108, 11.247, -0.128], [0.134, -0.128, 10.636]], "sites_fractional": [["O", 0.2211, 0.723, 0.9584], ["Ti", 0.0394, 0.5687, 0.565], ["O", 0.4568, 0.7982, 0.0897], ["O", 0.9496, 0.2734, 0.2691], ["O", 0.3571, 0.3021, 0.0384], ["O", 0.0079, 0.6203, 0.8513], ["Sc", 0.3389, 0.526, 0.7344], ["Sc", 0.8371, 0.4447, 0.4494], ["Ti", 0.6021, 0.6971, 0.1601], ["Sc", 0.6802, 0.2573, 0.8827], ["Sc", 0.4752, 0.798, 0.6946], ["Sc", 0.9369, 0.7545, 0.3831], ["Sc", 0.9428, 0.1149, 0.412], ["N", 0.7349, 0.3936, 0.2659], ["O", 0.5375, 0.5998, 0.0215], ["O", 0.7823, 0.6431, 0.8476], ["Sc", 0.8324, 0.2035, 0.6533], ["N", 0.842, 0.8828, 0.7225], ["O", 0.3231, 0.6078, 0.1458], ["Ti", 0.7874, 0.9346, 0.1672], ["O", 0.78, 0.8752, 0.0015], ["O", 0.4911, 0.1914, 0.8343], ["Ti", 0.2489, 0.406, 0.4694], ["Sc", 0.2383, 0.2892, 0.9001], ["O", 0.9092, 0.0473, 0.0925], ["O", 0.7501, 0.6373, 0.1179], ["N", 0.1298, 0.2099, 0.0649], ["O", 0.5119, 0.4696, 0.7431], ["O", 0.274, 0.4742, 0.8959], ["Ti", 0.3884, 0.6795, 0.0055], ["Ti", 0.5587, 0.3724, 0.6038], ["Sc", 0.8956, 0.9705, 0.8943], ["O", 0.0137, 0.8412, 0.9732], ["Ti", 0.4548, 0.1716, 0.0221], ["O", 0.6647, 0.2882, 0.6884], ["O", 0.4645, 0.3644, 0.2508], ["N", 0.252, 0.5404, 0.3672], ["O", 0.0808, 0.0949, 0.2723], ["Sc", 0.368, 0.6784, 0.3354], ["O", 0.4494, 0.7592, 0.5039], ["Ti", 0.9788, 0.9112, 0.6081], ["N", 0.9978, 0.739, 0.5859], ["Ti", 0.6181, 0.662, 0.4893], ["Ti", 0.1109, 0.5858, 0.274], ["O", 0.1364, 0.4351, 0.1592], ["Ti", 0.1208, 0.7812, 0.0867], ["N", 0.9907, 0.9315, 0.4195], ["Sc", 0.6063, 0.5869, 0.8377], ["N", 0.8923, 0.5211, 0.6227], ["N", 0.4916, 0.0292, 0.4074], ["Sc", 0.4162, 0.207, 0.3366], ["N", 0.2469, 0.2888, 0.332], ["O", 0.9222, 0.4621, 0.0044], ["Ti", 0.4091, 0.0596, 0.7891], ["N", 0.5676, 0.2673, 0.4398], ["O", 0.348, 0.8556, 0.3127], ["O", 0.0349, 0.641, 0.1049], ["N", 0.1005, 0.9209, 0.7273], ["N", 0.123, 0.7578, 0.2853], ["N", 0.9874, 0.5624, 0.3867], ["Sc", 0.3194, 0.4295, 0.1805], ["N", 0.7583, 0.0902, 0.2924], ["N", 0.9928, 0.1009, 0.6122], ["O", 0.769, 0.7061, 0.458], ["O", 0.7643, 0.0911, 0.8252], ["O", 0.8047, 0.2711, 0.0515], ["Sc", 0.7622, 0.4589, 0.0783], ["Ti", 0.3768, 0.9312, 0.4768], ["Sc", 0.8774, 0.4818, 0.8136], ["Ti", 0.0715, 0.0578, 0.0877], ["N", 0.7277, 0.0592, 0.5666], ["O", 0.3829, 0.0276, 0.9474], ["Sc", 0.8155, 0.7031, 0.6627], ["Ti", 0.1392, 0.9313, 0.3311], ["O", 0.0846, 0.3625, 0.8657], ["Sc", 0.4722, 0.9412, 0.2155], ["O", 0.6376, 0.8626, 0.213], ["Sc", 0.1025, 0.5184, 0.9694], ["O", 0.3658, 0.9443, 0.6536], ["O", 0.5522, 0.9472, 0.7671], ["O", 0.3769, 0.4, 0.5753], ["Sc", 0.9647, 0.2709, 0.958], ["Ti", 0.642, 0.1097, 0.4316], ["O", 0.6971, 0.4386, 0.9065], ["Sc", 0.1166, 0.7424, 0.7773], ["O", 0.8519, 0.2722, 0.4851], ["N", 0.6394, 0.4888, 0.5032], ["O", 0.6024, 0.2008, 0.0468], ["O", 0.2032, 0.6241, 0.67], ["O", 0.4231, 0.6788, 0.8242], ["O", 0.865, 0.2991, 0.8086], ["O", 0.2589, 0.1543, 0.7659], ["Ti", 0.113, 0.2726, 0.2287], ["O", 0.8813, 0.8204, 0.2117], ["O", 0.0261, 0.0978, 0.8923], ["O", 0.1723, 0.9354, 0.1366], ["Ti", 0.5898, 0.4203, 0.3414], ["Ti", 0.1077, 0.0817, 0.7317], ["Sc", 0.8782, 0.7102, 0.002], ["N", 0.5481, 0.6182, 0.3015], ["N", 0.6261, 0.6991, 0.6628], ["O", 0.1192, 0.4135, 0.5627], ["Ti", 0.7988, 0.239, 0.2186], ["O", 0.2298, 0.9986, 0.4546], ["O", 0.4207, 0.1049, 0.1805], ["Ti", 0.7052, 0.9798, 0.7138]]}, "run_times": ["r²SCAN and HSE06 on the channel's crystal in our DFT code (8 atoms): 118 s on 16 vCPUs (AMD EPYC).", "melt, quench and vibrations of the glass with PET-MAD, 6 runs (106 atoms): 1,530 to 4,937 s each on 4 vCPUs (AMD EPYC).", "r²SCAN relaxation of the glass in our DFT code, 6 runs (106 atoms): 172 to 680 s each on 16 vCPUs (AMD EPYC, Intel Xeon).", "levels of the glass in our DFT code, once with HSE06 and twice with dielectric-dependent PBE0, 6 runs (106 atoms): 257 to 718 s each on 16 vCPUs (AMD EPYC, Intel Xeon).", "melt and quench of the insulator on the channel with PET-MAD, 10 runs (255 atoms): 918 to 1,456 s each on 16 vCPUs (AMD EPYC).", "r²SCAN relaxation of the stack in our DFT code, 10 runs (255 atoms): 336 to 811 s each on 16 vCPUs (AMD EPYC, Intel Xeon)."]}